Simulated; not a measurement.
{"formula": "Pd5Cu2Si", "space_group": "Pbam", "property": "electric field gradients and quadrupole couplings", "method": {"name": "r²SCAN", "program": "our DFT code", "known_error": "In our tests on 74 crystals, 83 quadrupole couplings of various elements lay typically 10% from the measured ones, and within 25% four times in five, though small ones can be far off."}, "notes": ["The gradients are for atoms at rest. Vzz is the tensor's principal value of largest size. A coupling is the size of eQVzz/h, for the isotope's tabulated quadrupole moment Q (Stone, IAEA, INDC(NDS)-0833, 2021). A site's number counts its element's sites in the structure's order."], "caution": "Some of these results are doubtful; see the notes after them.", "structure": {"cell": {"a": 5.284, "b": 10.125, "c": 4.093}, "sites": [["Pd", "2a", 0, 0, 0], ["Pd", "4g", 0.1066, 0.2719, 0], ["Pd", "4h", 0.1705, 0.6049, 0.5], ["Cu", "4h", 0.1545, 0.8617, 0.5], ["Si", "2c", 0, 0.5, 0]], "relaxed_in": "r²SCAN", "starting_structure": "a calculated one from the Alexandria database"}, "values": {"sites": {"Pd1": {"Vzz_1e21_V_per_m2": 5.13, "asymmetry": 0.26, "isotope": "105Pd", "quadrupole_coupling_size_MHz": 81.8, "highest_NQR_line_MHz": 24.2}, "Pd2": {"Vzz_1e21_V_per_m2": 5.7, "asymmetry": 0.33, "isotope": "105Pd", "quadrupole_coupling_size_MHz": 91.0, "highest_NQR_line_MHz": 26.7}, "Pd3": {"Vzz_1e21_V_per_m2": 2.26, "asymmetry": 0.65, "isotope": "105Pd", "quadrupole_coupling_size_MHz": 36.0, "highest_NQR_line_MHz": 10.1}, "Cu": {"Vzz_1e21_V_per_m2": 0.99, "asymmetry": 0.08, "Vzz_axis": "at 82° to its shortest bond (to Pd)", "isotope": "63Cu", "quadrupole_coupling_size_MHz": 5.26, "highest_NQR_line_MHz": 2.63}, "Si": {"Vzz_1e21_V_per_m2": 2.23, "asymmetry": 0.79}}}, "ground_state": {"method": "r²SCAN", "program": "our DFT code", "energy_above_hull_meV_per_atom": 6, "magnetic_order": "none"}, "notes_on_the_results": {"notes": ["Among the atoms of Cu, Vzz lies along 2 different directions.", "By Löwdin's projections, Cu's d orbitals hold 9.78 electrons, and dxy + dx²−y² − (dxz + dyz)/2 − dz² is 0.00, with z along the axis of Vzz. These counts move charge from anions to cations, so they compare only between sites with like neighbours, and to about 0.03 electron. A positive imbalance makes Vzz more positive, but uneven p orbitals, which aren't counted, often outweigh it.", "The gradient at Pd1, Pd2 and Pd3 is what is left of large parts that cancel. In our repeats of gradients over 0.3 × 10²¹ V/m² that passed our other checks, our DFT code's and VASP's sizes differed by over a quarter at 3 of 36 sites of Pd and 12 of 55 of Pt.", "At Pd1, Pd2, Pd3 and Si, a coarser mesh of k-points may change the gradient by up to a quarter, or by 0.04 × 10²¹ V/m² where it is small."]}, "run_times": {"this_property": ["Our DFT code, r²SCAN single point with electric field gradients, 2 runs (16 atoms): 20 s (400 k-points) and 26 s (864 k-points) on 16 vCPUs (AMD EPYC).", "Our DFT code, r²SCAN single point (16 atoms, 400 k-points): 24 s on 16 vCPUs (AMD EPYC).", "Together these used 19 vCPU-minutes."]}}